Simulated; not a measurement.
{"subject": "HfS₂ with N on 5.56% of the S sites (1.7×10²¹ cm⁻³)", "series": ["Dopants on 5.56% of the S sites of HfS₂ (1.7×10²¹ cm⁻³)", "N on S in HfS₂"], "host": {"name": "HfS₂", "space_group": "P-3m1", "conventional_vectors_ang": {"a": [1.815, -3.144, 0.0], "b": [1.815, 3.144, 0.0], "c": [0.0, 0.0, 5.88]}, "about": "Its lattice was relaxed beforehand in our DFT code, with r²SCAN+rVV10. It's the bulk layered crystal, and not a monolayer. Where the cell has several layers, only one holds a dopant.", "conduction_edge_at": "L", "valence_edge_at": "a point 0.17 Å⁻¹ from Γ"}, "cell": {"about": "One neutral dopant in a periodic cell with the undoped lattice, so the dopants form an ordered array, all of them substitutional, with no pairs, clusters or compensating defects. It doesn't show whether so much can be dissolved, or how much of it would be active in a real sample. In particular, one neutral dopant can't form a negative DX centre by taking another's electron.", "formula": "Hf9S17N", "nearest_dopants_apart_ang": 8.6, "vectors_ang": [[0.0, 6.288, 5.88], [5.446, 3.144, -5.88], [-5.446, 3.144, -5.88]]}, "structure": {"method": "r²SCAN+rVV10 in VASP 6.6.1 (our patched build), on a k-mesh of 3×3×3, through Γ, with our own optimiser. PBEsol first relaxed 6 starts with no symmetry in a cell of 72 atoms: the dopant on its site, with its neighbours moved out or in, with a bond broken in either of two ways, and shaken. r²SCAN+rVV10 then relaxed the lowest few there, each with the symmetry that it nearly had, and the best once more with no symmetry and a bond stretched. The lowest, and up to three others that might be lower at this concentration, were then relaxed in this cell. A form with less symmetry is taken only if it's lower by about 0.03 eV. In r²SCAN+rVV10, a dopant whose valence differs from the replaced atom's began with a moment, and unless one is given lost it, or was lower without it. A hybrid's own relaxation, which wasn't run, might trap a carrier that this leaves free.", "site": "S site, beside 3 Hf", "point_group": "3m", "keeps_the_site's_symmetry": true, "dopant's_move_ang": 0.67, "bonds_ang": ["Hf 2.039", "Hf 2.039", "Hf 2.039"], "the_replaced_atom's_bonds_ang": ["Hf 2.539", "Hf 2.539", "Hf 2.539"], "atoms_near_the_dopant_ang": ["N 0.000 0.000 0.000", "Hf 0.000 -1.913 -0.708", "Hf -1.656 0.956 -0.708", "Hf 1.656 0.956 -0.708", "S -1.866 -1.077 -2.241", "S 1.865 -1.077 -2.241", "S 0.000 2.154 -2.241", "S 3.606 0.006 0.670", "S -3.606 0.006 0.670", "S -1.808 3.120 0.670", "S 1.808 3.120 0.670", "S 1.798 -3.126 0.670", "S -1.798 -3.126 0.670"]}, "lattice_strain": {"method": "r²SCAN+rVV10 in VASP 6.6.1 (our patched build): the doped cell's stress, less the undoped cell's and corrected for the plane waves' cutoff and the forces left on its atoms, over the host's stiffness. This is the strain that would free the cell, to first order, averaged over the dopant's orientations. It includes the free carriers' own effect. The bands below are at the undoped lattice, and the gap's further change is the undoped host's under this strain, in r²SCAN+rVV10.", "known_error": "Against measured lattices, for 17 dopants in Si, Ge, diamond, GaAs, GaSb and two oxides, the median error in the strain over the dopants' density was 0.25 Å³, or 9%, with every sign right, which passed our check. In those oxides, Nb's in SrTiO₃ was 1% too large, and Sn's in In₂O₃ 37% too small. It has no layered host.", "mean_linear_strain_percent": -0.858, "by_axis_percent": {"across c": -0.368, "along c": -1.838}, "linear_strain_over_the_dopants'_density_ang3": -5.18, "gap's_further_change_eV": -0.109}, "bands": {"method": "Each method is a self-consistent run in VASP 6.6.1 (our patched build) on the structure above, with a Gaussian smearing of 0.08 eV and no spin–orbit coupling. Our own script unfolds its orbitals by projecting them on the host's Bloch states. A doped cell's band edge is where most of the weight of the host's edge state has gone, so the dopant's own states may lie in the gap beyond it. Where the dopant splits degenerate states, an edge or valley is the mean of those that fold onto one k-point of the cell. Changes are from the same cell with no dopant, and an edge's own shift is against the mean potential at the cores of the host's atoms beyond the dopant's neighbours. A share on an atom is that of the weight within all the atoms' spheres. Carriers count as free where over half of their orbital (or 35%, if that gives a whole number of them) lies on the host's few states nearest the edge, or nearly all on its nearest dozen, and the edge itself holds some. Two filled orbitals that share one such state evenly count as one. The plane waves reach 430 eV, with the PAW files Hf_pv, N_GW and S_GW. The undoped host's Fermi surface for that many carriers comes from fine k-meshes of its primitive cell, in the same method, at 0 K, and gives the rigid bands' values. The unfolded band's shift and slope at 4 pairs of k-points then give the values with the dopant, and those with the same carriers in a uniform background in its place. Those points lie away from the array's Bragg planes, on HSE06's surface for the nearest of 0.5, 1, 2 or 3 carriers in the cell. An ordered array also slows an orbital just by mixing in the host's states that it folds nearby, as a random alloy wouldn't. So the slope is divided by that which the same mixture of up to 14 of the nearest would have in the rigid bands. The Fermi level and the edges keep the array's repulsion between those states, except among nearly level ones, whose mean is taken. The optical mass is ne²/ε₀ωp², with ωp unscreened, so a measured plasma edge lies lower by about √ε∞. It has no enhancement by phonons. None of these functionals has the carriers' dynamical screening, which narrows a real doped crystal's gap, and only the hybrid has part of their exchange. The array folds host states near the valence edge onto each other, and the dopant's self-consistent potential mixes them. The scattering potential is the root-mean-square matrix element between those that first become nearly level, about 0.24 eV from the edge and 0.76 Å⁻¹ apart, times the cell's volume. Where a second band is nearly level at the same wavevector, the mean includes the element with it too, which may be zero by symmetry. In the Born approximation the rate of scattering between them goes as its square. It isn't a mobility, and says nothing of scattering between other states. It's left out where the dopant mixes them strongly with further levels.", "known_error": "The masses missed our check against measured plasma energies: for 10 pairs of host and dopant, HSE06's median error was 32%, and the meta-GGAs' 19 to 34%. In HSE06, Mo in In₂O₃ got no mass, and counts as a miss. P in Ge was within 1%, Sn in In₂O₃ about 10% too light, C in GaAs 45% too heavy, and Nb in SrTiO₃ 65% too light. Two labs' masses for Al in ZnO themselves differ by a factor of 1.8. The rise of the absorption edge, or of the Fermi level over the valence edge, missed our check: for 10 donors in oxides and GaN, HSE06's was always above the measured one, by a median of 0.24 eV, or 82%, and the meta-GGAs' by 0.23 to 0.29 eV. It had the right order in 39 of the 41 pairs of one lab's samples that differ by over 0.05 eV. The gap's narrowing by carriers missed our check: for Si in β-Ga₂O₃ and Zn in GaAs, HSE06 gave only about 12% of that inferred from measurements, and the meta-GGAs about 5%. In our tests on F in ZnO and Al in Si, a cutoff of 620 eV with finer grids moved the meta-GGAs' change of gap, Fermi level and mass by at most 1%. For Al in 54 atoms of Si, a finer k-mesh moved HSE06's by 3%, 1% and under 1%. The array's shape matters. For 147 dopants in two shapes of cell, scaled to one concentration, r²SCAN's change of gap differed by a median of 0.012 eV (28% of it), and for one in ten by over 0.04 eV, or more than its own size. Between two shapes of cell, for 120 donors and acceptors in r²SCAN, the dopant's effect on the Fermi level differed by a median of 0.006 eV (2% of its depth), and for one in ten by over 0.04 eV (9%). Its effect on the mass differed by under 4% of the mass for nine in ten. ", "HSE06, a screened hybrid": {"k_mesh": "2×2×2, shifted off Γ", "spin": "It was run without spin.", "outcome": "Each dopant gives 1 free hole to the host's valence band, or 1.7×10²¹ cm⁻³.", "undoped_gap_eV": 1.85, "gap_change_eV": 0.211, "conduction_edge": {"shift_eV": 0.255, "weight_kept_percent": 86, "on_the_dopant_percent": 0.8}, "valence_edge": {"shift_eV": 0.044, "weight_kept_percent": 93, "on_the_dopant_percent": 0.5}, "free_holes": {"with_the_dopant": {"fermi_level_below_the_valence_edge_eV": 0.276, "fermi_level_below_the_conduction_edge_eV": 2.336, "optical_mass_in_electron_masses": 0.891, "unscreened_plasma_energy_eV": 1.6}, "undoped_in_a_uniform_background": {"gap_change_eV": -0.019, "fermi_level_below_the_valence_edge_eV": 0.302, "optical_mass_in_electron_masses": 0.79, "unscreened_plasma_energy_eV": 1.7}, "undoped_with_rigid_bands": {"fermi_level_below_the_valence_edge_eV": 0.273, "optical_mass_in_electron_masses": 0.811, "optical_mass_by_axis": {"across c": 0.957, "along c": 0.622}, "unscreened_plasma_energy_eV": 1.68, "states_at_the_fermi_level_per_eV_cm3": 1e+22}}, "band_at_the_fermi_surface": {"slope_over_the_undoped_band's": 0.91, "at_each_pair_of_k_points": [0.89, 0.91, 0.9, 0.93], "with_only_the_seven_nearest_put_down_to_the_array": 0.91, "with_the_array's_own_slowing": 0.88, "weight_kept_percent": 91, "on_the_dopant_percent": 1.7, "mostly_in_its_shell": "p", "on_the_replaced_atom_when_undoped_percent": 5.1}, "scattering_potential_for_holes_eV_ang3": 30.0}, "r²SCAN, a meta-GGA": {"k_mesh": "6×6×6, shifted off Γ", "spin": "It was run without spin.", "outcome": "Each dopant gives 1 free hole to the host's valence band, or 1.7×10²¹ cm⁻³.", "undoped_gap_eV": 1.387, "gap_change_eV": 0.265, "conduction_edge": {"shift_eV": 0.233, "weight_kept_percent": 85, "on_the_dopant_percent": 0.8}, "valence_edge": {"shift_eV": -0.032, "weight_kept_percent": 93, "on_the_dopant_percent": 0.5}, "free_holes": {"with_the_dopant": {"fermi_level_below_the_valence_edge_eV": 0.226, "fermi_level_below_the_conduction_edge_eV": 1.878, "optical_mass_in_electron_masses": 1.02, "unscreened_plasma_energy_eV": 1.5}, "undoped_in_a_uniform_background": {"gap_change_eV": 0.055, "fermi_level_below_the_valence_edge_eV": 0.254, "optical_mass_in_electron_masses": 0.888, "unscreened_plasma_energy_eV": 1.6}, "undoped_with_rigid_bands": {"fermi_level_below_the_valence_edge_eV": 0.263, "optical_mass_in_electron_masses": 0.873, "optical_mass_by_axis": {"across c": 1.08, "along c": 0.628}, "unscreened_plasma_energy_eV": 1.62, "states_at_the_fermi_level_per_eV_cm3": 1e+22}, "rigid_bands'_change_with_spin_orbit_coupling": {"fermi_level's_depth_eV": -0.001, "optical_mass_percent": 7}}, "band_at_the_fermi_surface": {"slope_over_the_undoped_band's": 0.86, "at_each_pair_of_k_points": [0.87, 0.84, 0.84, 0.88], "with_only_the_seven_nearest_put_down_to_the_array": 0.85, "with_the_array's_own_slowing": 0.82, "weight_kept_percent": 91, "on_the_dopant_percent": 1.9, "mostly_in_its_shell": "p", "on_the_replaced_atom_when_undoped_percent": 5.1}, "scattering_potential_for_holes_eV_ang3": 26.0}, "TASK, a meta-GGA made for band gaps": {"k_mesh": "6×6×6, shifted off Γ", "spin": "It was run without spin.", "outcome": "Each dopant gives 1 free hole to the host's valence band, or 1.7×10²¹ cm⁻³.", "undoped_gap_eV": 1.939, "gap_change_eV": 0.278, "conduction_edge": {"shift_eV": 0.248, "weight_kept_percent": 85, "on_the_dopant_percent": 0.8}, "valence_edge": {"shift_eV": -0.03, "weight_kept_percent": 93, "on_the_dopant_percent": 0.6}, "free_holes": {"with_the_dopant": {"fermi_level_below_the_valence_edge_eV": 0.215, "fermi_level_below_the_conduction_edge_eV": 2.433, "optical_mass_in_electron_masses": 1.11, "unscreened_plasma_energy_eV": 1.44}, "undoped_in_a_uniform_background": {"gap_change_eV": 0.064, "fermi_level_below_the_valence_edge_eV": 0.243, "optical_mass_in_electron_masses": 0.966, "unscreened_plasma_energy_eV": 1.54}, "undoped_with_rigid_bands": {"fermi_level_below_the_valence_edge_eV": 0.255, "optical_mass_in_electron_masses": 0.949, "optical_mass_by_axis": {"across c": 1.23, "along c": 0.654}, "unscreened_plasma_energy_eV": 1.55, "states_at_the_fermi_level_per_eV_cm3": 1e+22}}, "band_at_the_fermi_surface": {"slope_over_the_undoped_band's": 0.86, "at_each_pair_of_k_points": [0.88, 0.84, 0.84, 0.88], "with_only_the_seven_nearest_put_down_to_the_array": 0.85, "with_the_array's_own_slowing": 0.83, "weight_kept_percent": 91, "on_the_dopant_percent": 2.1, "mostly_in_its_shell": "p", "on_the_replaced_atom_when_undoped_percent": 5.1}, "scattering_potential_for_holes_eV_ang3": 24.0}, "LAK, a meta-GGA made for gaps and bonding": {"k_mesh": "6×6×6, shifted off Γ", "spin": "It was run without spin.", "outcome": "Each dopant gives 1 free hole to the host's valence band, or 1.7×10²¹ cm⁻³.", "undoped_gap_eV": 1.618, "gap_change_eV": 0.261, "conduction_edge": {"shift_eV": 0.232, "weight_kept_percent": 85, "on_the_dopant_percent": 0.7}, "valence_edge": {"shift_eV": -0.029, "weight_kept_percent": 93, "on_the_dopant_percent": 0.5}, "free_holes": {"with_the_dopant": {"fermi_level_below_the_valence_edge_eV": 0.237, "fermi_level_below_the_conduction_edge_eV": 2.117, "optical_mass_in_electron_masses": 1.08, "unscreened_plasma_energy_eV": 1.46}, "undoped_in_a_uniform_background": {"gap_change_eV": 0.052, "fermi_level_below_the_valence_edge_eV": 0.268, "optical_mass_in_electron_masses": 0.939, "unscreened_plasma_energy_eV": 1.56}, "undoped_with_rigid_bands": {"fermi_level_below_the_valence_edge_eV": 0.277, "optical_mass_in_electron_masses": 0.924, "optical_mass_by_axis": {"across c": 1.25, "along c": 0.607}, "unscreened_plasma_energy_eV": 1.57, "states_at_the_fermi_level_per_eV_cm3": 1e+22}}, "band_at_the_fermi_surface": {"slope_over_the_undoped_band's": 0.86, "at_each_pair_of_k_points": [0.87, 0.84, 0.84, 0.88], "with_only_the_seven_nearest_put_down_to_the_array": 0.85, "with_the_array's_own_slowing": 0.82, "weight_kept_percent": 91, "on_the_dopant_percent": 2.1, "mostly_in_its_shell": "p", "on_the_replaced_atom_when_undoped_percent": 5.1}, "scattering_potential_for_holes_eV_ang3": 25.0}, "agreement": "The methods agree on the number of free carriers. At the undoped lattice the gap widens in HSE06, r²SCAN, TASK and LAK. Against the rigid bands', the optical mass rises in HSE06, r²SCAN, TASK and LAK."}, "run_times": ["PBEsol relaxation of a doped cell in VASP, 6 runs (72 atoms): 816 to 2,480 s each on 8 vCPUs (AMD EPYC, Intel Xeon).", "r²SCAN+rVV10 relaxation of a doped cell in VASP, 2 runs (72 atoms): 1,348 to 7,702 s each on 32 vCPUs (AMD EPYC, Intel Xeon).", "r²SCAN+rVV10 relaxation of a doped cell in VASP (27 atoms): 687 s on 8 vCPUs (AMD EPYC).", "r²SCAN bands of the doped cell in VASP (27 atoms): 764 s on 16 vCPUs (AMD EPYC).", "r²SCAN+rVV10 stress of the doped cell in VASP (27 atoms): 894 s on 16 vCPUs (AMD EPYC).", "r²SCAN+rVV10 stress of the undoped cell in VASP (27 atoms): 645 s on 16 vCPUs (AMD EPYC).", "r²SCAN bands of the undoped cell in VASP (27 atoms): 1,228 s on 16 vCPUs (AMD EPYC).", "r²SCAN bands of the undoped cell with carriers in a uniform background in VASP (27 atoms): 551 s on 16 vCPUs (Intel Xeon).", "TASK bands of the doped cell in VASP (27 atoms): 840 s on 16 vCPUs (AMD EPYC).", "TASK bands of the undoped cell in VASP (27 atoms): 485 s on 16 vCPUs (AMD EPYC).", "TASK bands of the undoped cell with carriers in a uniform background in VASP (27 atoms): 391 s on 16 vCPUs (Intel Xeon).", "LAK bands of the doped cell in VASP (27 atoms): 511 s on 16 vCPUs (AMD EPYC).", "LAK bands of the undoped cell in VASP (27 atoms): 717 s on 16 vCPUs (Intel Xeon).", "LAK bands of the undoped cell with carriers in a uniform background in VASP (27 atoms): 474 s on 16 vCPUs (AMD EPYC).", "HSE06 bands of the doped cell in VASP (27 atoms): 670 s on 32 vCPUs (AMD EPYC).", "HSE06 bands of the undoped cell in VASP (27 atoms): 519 s on 32 vCPUs (AMD EPYC).", "HSE06 bands of the undoped cell with carriers in a uniform background in VASP (27 atoms): 599 s on 32 vCPUs (AMD EPYC)."]}